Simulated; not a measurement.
{"title": "Dissociative adsorption, on bare hexagonal La₂O₃(0001): MoO₂Cl₂ dissociates at its bond to Cl", "sort": "dissociative adsorption", "process": "Steps of this sort occur in chemical vapour and atomic layer deposition. These molecules and this surface are one of many combinations that were calculated for comparison, and need not be a working process.", "equation": "MoO₂Cl₂ → MoO₂Cl* + Cl*", "notation": "A star marks what is bound to the surface.", "surface": "bare hexagonal La₂O₃(0001)", "molecules": ["MoO₂Cl₂, dichlorodioxomolybdenum"], "series": [{"series": "on several surfaces: MoO₂Cl₂ dissociates at its bond to Cl", "what_changes": "the surface", "here": "bare hexagonal La₂O₃(0001)"}], "method": {"slab": "The slab was cut from the bulk crystal, with 2 layers of five planes, of which the lowest is held. Its back is bare and relaxed. The cell has r²SCAN+rVV10's own lattice constants. For this record DFT relaxed all but the 45 held atoms of the slab's 90 (La₃₆O₅₄), in a periodic cell of 11.79 by 11.79 Å at 120° (1.20 nm²) that is 27.5 Å high.", "dft": "Plane-wave PAW DFT in our DFT code, with a cutoff of 540 eV (around which the plane waves fade out), the Γ point alone, Gaussian smearing of 0.01 eV and a dipole correction. Each gas is one molecule in a box, at the same cutoff. Structures were converged on r²SCAN+rVV10's own forces, to 0.03 eV/Å unless a doubt says otherwise, by our optimiser, in which a learned potential only chooses the next point. Each energy is then a single point with a search for lower electronic states, magnetic ones included. The values in HSE06-D3(BJ), rev-vdW-DF2, RPBE and ωB97M-V are such single points on r²SCAN+rVV10's structures, and not those methods' own minima or saddles. RPBE has no dispersion term, so can put a state that dispersion binds, as it does a large adsorbed molecule, far too high.", "search": "Paths were searched with the potential PET-MAD (PET-MAD-S 1.6, learned from r²SCAN without spin), with D3(BJ) added. From 4 choices of reacting atoms it relaxed 224 poses with the bonds half made, tried to climb from 32 of them to saddles, and drove the bonds from 20 other starts, and found 15 paths, repeats included. The choices were of these sorts: with the molecule's Mo brought to an O atom bonded to three La, and its Cl to a La atom bonded to six O, across the bond between those; with the molecule's Mo brought to an O atom bonded to six La, and its Cl to a La atom bonded to six O, across the bond between those. A second learned potential made 153 further searches for saddles and relaxed 200 poses of the adsorbed gas. The path that is given began as the second potential's proposal. 2 of the lowest paths were then tried in DFT. The record gives one that runs downhill from the gas if there is one, and otherwise the lowest, preferring those without side reactions. Each saddle has a negative curvature in DFT, and was followed down on both sides. A lower path, or another reaction altogether, may exist. Any barrier between the gas and the path's start wasn't searched for in DFT.", "zero_point_terms": "They are harmonic, from the vibrations of 17 atoms at and around the reacting bonds, with all the others held. Each is for r²SCAN+rVV10's own states, and needn't suit a method whose value is between others.", "warnings": "The optimiser's points go through the program's interface for dynamics, which can warn of a trajectory's energy whenever the search jumps to an unrelated structure. A real change of electronic state at a given structure shows against its single point, and is then listed as a doubt."}, "known_errors": ["This sort of step missed our check against measurements. Against 2 measured activation energies of water's and methanol's sticking on Si(001), with zero-point terms added, r²SCAN+rVV10 was off by 0.45 eV on average (123% of their mean size), and too low in each. On the same structures the error was 0.27 eV (74%) in HSE06-D3(BJ), 0.33 eV (92%) in rev-vdW-DF2, 0.15 eV (40%) in RPBE. An apparent activation energy of sticking is only a rough measure of the saddle's energy from the gas. No precursor was checked.", "In 97 random steps of this kind, searched with one potential, a second search with twice the tries found a path more than 0.1 eV lower, or one with no barrier, in 16, where barriers averaged 0.9 eV. Three slower ones hadn't ended, and neither search can find a mechanism that wasn't among its routes.", "On our structures, mostly of non-metals, VASP's single points repeated 133 of r²SCAN+rVV10's barriers to 0.008 eV on average (1% of their mean size), and 159 reaction energies to 0.012 eV (1%). A finer k-mesh moved such values by under 0.01 eV on average (under 1%), and by 0.17 eV at most.", "Energies are electronic ones, extrapolated to no smearing, with no zero-point, thermal or entropy terms and no spin–orbit coupling. They hold for this slab and coverage, and the slab's size wasn't varied for this case."], "doubts": ["Some of these results are doubtful; see the notes after them."], "reacting_bonds": {"site_and_mechanism": "with the molecule's Mo brought to an O atom bonded to six La, and its Cl to a La atom bonded to six O, across the bond between those", "bonds_to_form": ["Mo91–O72", "Cl95–La78"], "bonds_to_break": ["Mo91–Cl95"], "bonds_free_to_break_or_stay": ["O72–La78"]}, "outcome": "Two saddles were found on the path.", "values": [{"quantity": "barrier, for a later part of the step", "definition": "The energy of saddle 1 less that of the adsorbed complex. It's the path's largest rise from a minimum to a later saddle. The path itself starts 0.05 eV above the latter, and no barrier between those two was calculated.", "eV": {"r²SCAN+rVV10": 0.5, "HSE06-D3(BJ)": 0.3, "rev-vdW-DF2": 0.46, "RPBE": 0.14, "ωB97M-V": 0.55}, "agreement": "The slab's 4 methods with dispersion span 0.25 eV, or 50% of r²SCAN+rVV10's value.", "zero_point_term_to_add_eV": {"r²SCAN+rVV10": 0.0}}, {"quantity": "saddle's energy from the gas, for a later part of the step", "definition": "The energy of saddle 1 less that of the reactants apart. It's negative where the saddle lies below the gas's level.", "eV": {"r²SCAN+rVV10": -2.11, "HSE06-D3(BJ)": -2.54, "rev-vdW-DF2": -1.75, "RPBE": -0.87, "ωB97M-V": -1.97}, "agreement": "The slab's 4 methods with dispersion agree on the sign, and span 0.79 eV, or 37% of r²SCAN+rVV10's value. RPBE, without dispersion, has the same sign as r²SCAN+rVV10.", "zero_point_term_to_add_eV": {"r²SCAN+rVV10": 0.05}}, {"quantity": "reverse barrier, for a part of the step", "definition": "The energy of saddle 1 less that of the path's end. It's the largest such rise on the way back from the path's end. In HSE06-D3(BJ), RPBE and ωB97M-V, another of the path's saddles or minima gives a larger value, which is the one given.", "eV": {"r²SCAN+rVV10": 1.08, "HSE06-D3(BJ)": 1.03, "rev-vdW-DF2": 0.96, "RPBE": 0.79, "ωB97M-V": 1.13}, "agreement": "The slab's 4 methods with dispersion span 0.17 eV, or 16% of r²SCAN+rVV10's value.", "zero_point_term_to_add_eV": {"r²SCAN+rVV10": -0.01}}, {"quantity": "largest rise", "definition": "Each method's own largest rise from one state to a later one, between the reactants and the products, among the states that it calculated. In r²SCAN+rVV10 it's from the adsorbed complex to saddle 1.", "eV": {"r²SCAN+rVV10": 0.5, "HSE06-D3(BJ)": 0.3, "rev-vdW-DF2": 0.46, "RPBE": 0.22, "ωB97M-V": 0.55}, "agreement": "The slab's 4 methods with dispersion span 0.25 eV, or 50% of r²SCAN+rVV10's value.", "zero_point_term_to_add_eV": {"r²SCAN+rVV10": 0.0}}, {"quantity": "adsorption energy", "definition": "The energy of the adsorbed complex less that of the reactants apart. It's negative where the gas binds, before it reacts. Only places near the reacting sites were searched.", "eV": {"r²SCAN+rVV10": -2.61, "HSE06-D3(BJ)": -2.84, "rev-vdW-DF2": -2.21, "RPBE": -1.01, "ωB97M-V": -2.52}, "agreement": "The slab's 4 methods with dispersion agree on the sign, and span 0.63 eV, or 24% of r²SCAN+rVV10's value. RPBE, without dispersion, has the same sign as r²SCAN+rVV10.", "zero_point_term_to_add_eV": {"r²SCAN+rVV10": 0.05}}, {"quantity": "reaction energy", "definition": "The energy of the path's end less that of the reactants apart. It's negative where the step releases energy. The product is the minimum in which this path ends, and may not be the lowest.", "eV": {"r²SCAN+rVV10": -3.19, "HSE06-D3(BJ)": -3.54, "rev-vdW-DF2": -2.71, "RPBE": -1.43, "ωB97M-V": -3.09}, "agreement": "The slab's 4 methods with dispersion agree on the sign, and span 0.83 eV, or 26% of r²SCAN+rVV10's value. RPBE, without dispersion, has the same sign as r²SCAN+rVV10.", "zero_point_term_to_add_eV": {"r²SCAN+rVV10": 0.06}}], "notes": ["A separate search over sites and conformers found no product of this equation alone that lies more than 0.05 eV below this path's.", "No rate is given, since the barrier or the vibrations that were calculated don't support one."], "states": {"about": "All of these are r²SCAN+rVV10's, unless a key names another method. An atom's number is its place in the cell, and a bonded neighbour is any atom within about 1.3 times the sum of the covalent radii, which at a saddle can be a mere contact. Energies count from the surface before the step, with any arriving gas far away. An imaginary wavenumber is from DFT's curvature along a direction that the optimiser's model gave, so its size is a lower limit. A slab's gap and edges are those of the whole thin slab at its k-points, surface states and underside included, so they aren't the material's own. Where a molecule has no bound empty level, its LUMO is a state of its box. The dipole is the whole cell's, and is positive where its positive end is on top.", "in_order": [{"state": "the surface before the step", "is": "a minimum", "lengths_Å": {"O72–La78": 2.72}, "bonded_neighbours_Å": {"O72": "La62 2.71, La59 2.71, La63 2.71, La77 2.72, La81 2.72, La78 2.72", "La78": "O87 2.35, O90 2.35, O86 2.35, O69 2.72, O70 2.72, O72 2.72"}, "bader_charges_e": {"O72": -1.43, "La78": 2.09}, "gap_eV": {"r²SCAN+rVV10": 4.46, "HSE06-D3(BJ)": 5.39}, "band_edges_from_the_vacuum_eV": {"r²SCAN+rVV10": {"highest_filled": -5.81, "lowest_empty": -1.34}, "HSE06-D3(BJ)": {"highest_filled": -6.44, "lowest_empty": -1.05}}, "dipole_e_Å": 0.01}, {"state": "the arriving gas", "is": "a molecule of MoO₂Cl₂", "lengths_Å": {"Mo91–Cl95": 2.25}, "bonded_neighbours_Å": {"Mo91": "O92 1.68, O93 1.68, Cl95 2.25, Cl94 2.25", "Cl95": "Mo91 2.25"}, "bader_charges_e": {"Mo91": 2.46, "Cl95": -0.48}, "homo_lumo_gap_eV": {"r²SCAN+rVV10": 4.18, "HSE06-D3(BJ)": 5.28}}, {"state": "the adsorbed complex", "is": "a minimum off the path, the lowest that was found with the gas whole, which may lie at another site", "energy_eV": -2.61, "lengths_Å": {"Mo91–Cl95": 2.45, "Mo91–O90": 1.9, "O93–La79": 2.61}, "bonded_neighbours_Å": {"La79": "O82 2.31, O88 2.31, O90 2.56, O93 2.61, O65 2.63, O64 2.69, O70 2.71", "O90": "Mo91 1.90, La78 2.47, La79 2.56, La81 2.57", "Mo91": "O92 1.72, O93 1.72, O90 1.90, Cl94 2.31, Cl95 2.45", "O93": "Mo91 1.72, La79 2.61", "Cl95": "Mo91 2.45, La78 2.98"}, "bader_charges_e": {"La79": 2.11, "O90": -1.22, "Mo91": 2.58, "O93": -0.9, "Cl95": -0.63, "sum over the atoms from the gas": -0.38}, "gap_eV": {"r²SCAN+rVV10": 2.44, "HSE06-D3(BJ)": 3.41}, "dipole_e_Å": -0.81, "other_bonds_since_the_reactants": "La79–O93, La81–O92 and O90–Mo91 formed"}, {"state": "the path's start", "is": "a minimum", "energy_eV": -2.56, "lengths_Å": {"Mo91–O72": 4.68, "Cl95–La78": 3.02, "Mo91–Cl95": 2.72, "O72–La78": 2.82}, "other_bonds_since_the_reactants": "La59–O86, La77–Cl95, La79–O93, La81–O92 and O90–Mo91 formed"}, {"state": "saddle 1", "is": "a saddle", "energy_eV": -2.11, "lengths_Å": {"Mo91–O72": 4.21, "Cl95–La78": 3.05, "Mo91–Cl95": 4.16, "O72–La78": 2.38}, "angles_deg": {"Cl95–Mo91–O72": 62, "La78–O72–Mo91": 69, "Mo91–Cl95–La78": 66, "O72–La78–Cl95": 104}, "imaginary_wavenumber_per_cm": 33, "bonded_neighbours_Å": {"O72": "La81 2.33, La78 2.38, La63 2.39", "La78": "O87 2.33, O72 2.38, O86 2.38, O90 2.56, O69 2.70, O70 2.74, Cl95 3.05", "Mo91": "O93 1.71, O92 1.72, O90 1.77, Cl94 2.26", "Cl95": "La78 3.05, La74 3.15, La77 3.29"}, "bader_charges_e": {"O72": -1.38, "La78": 2.11, "Mo91": 2.56, "Cl95": -0.8, "sum over the atoms from the gas": -0.58}, "gap_eV": {"r²SCAN+rVV10": 2.32, "HSE06-D3(BJ)": 3.26}, "dipole_e_Å": -0.44, "other_bonds_since_the_reactants": "La59–O86, La74–Cl95, La77–Cl95, La79–O93, La81–O92 and O90–Mo91 formed, and La59–O72, La62–O72, O72–La77 and La81–O90 parted"}, {"state": "intermediate 1", "is": "a minimum", "energy_eV": -3.14, "lengths_Å": {"Mo91–O72": 3.11, "Cl95–La78": 2.99, "Mo91–Cl95": 4.3, "O72–La78": 2.32}, "bonded_neighbours_Å": {"O72": "La78 2.32, La79 2.34, La81 2.35, La63 2.81", "La78": "O87 2.28, O72 2.32, O90 2.54, O69 2.56, O70 2.65, O86 2.86, Cl95 2.99", "Mo91": "O90 1.73, O93 1.73, O92 1.74, Cl94 2.26", "Cl95": "La74 2.93, La77 2.94, La78 2.99"}, "bader_charges_e": {"O72": -1.36, "La78": 2.1, "Mo91": 2.6, "Cl95": -0.77, "sum over the atoms from the gas": -0.63}, "gap_eV": {"r²SCAN+rVV10": 3.03, "HSE06-D3(BJ)": 4.0}, "dipole_e_Å": -0.57, "other_bonds_since_the_reactants": "La59–O86, La62–O86, La63–O86, O72–La79, La74–Cl95, La77–Cl95, La79–O93, La81–O86 and 2 more formed, and La59–O72, La62–O72, O72–La77, La74–O86, La78–O86, La79–O90 and La81–O90 parted"}, {"state": "saddle 2", "is": "a saddle", "energy_eV": -3.12, "lengths_Å": {"Mo91–O72": 2.74, "Cl95–La78": 3.0, "Mo91–Cl95": 4.29, "O72–La78": 2.31}, "angles_deg": {"Cl95–Mo91–O72": 72, "La78–O72–Mo91": 94, "Mo91–Cl95–La78": 58, "O72–La78–Cl95": 108}, "imaginary_wavenumber_per_cm": 72, "bonded_neighbours_Å": {"O72": "La78 2.31, La79 2.32, La81 2.34", "La78": "O87 2.28, O72 2.31, O90 2.51, O69 2.61, O70 2.63, O86 2.80, Cl95 3.00", "Mo91": "O90 1.74, O93 1.74, O92 1.74, Cl94 2.26", "Cl95": "La74 2.91, La77 2.93, La78 3.00"}, "bader_charges_e": {"O72": -1.35, "La78": 2.1, "Mo91": 2.61, "Cl95": -0.76, "sum over the atoms from the gas": -0.63}, "gap_eV": {"r²SCAN+rVV10": 3.2, "HSE06-D3(BJ)": 4.18}, "dipole_e_Å": -0.71, "other_bonds_since_the_reactants": "La59–O86, La62–O86, La63–O86, O72–La79, La74–Cl95, La77–Cl95, La79–O93, La81–O86 and 2 more formed, and La59–O72, La62–O72, O72–La77, La74–O86, La79–O90 and La81–O90 parted"}, {"state": "the path's end", "is": "a minimum", "energy_eV": -3.19, "lengths_Å": {"Mo91–O72": 2.22, "Cl95–La78": 3.01, "Mo91–Cl95": 4.29, "O72–La78": 2.35}, "bonded_neighbours_Å": {"O72": "Mo91 2.22, La79 2.35, La78 2.35, La81 2.36", "La78": "O87 2.28, O72 2.35, O90 2.44, O70 2.60, O69 2.64, O86 2.72, Cl95 3.01", "Mo91": "O93 1.76, O90 1.76, O92 1.76, O72 2.22, Cl94 2.29", "Cl95": "La74 2.89, La77 2.91, La78 3.01"}, "bader_charges_e": {"O72": -1.33, "La78": 2.1, "Mo91": 2.64, "Cl95": -0.76, "sum over the atoms from the gas": -0.65}, "gap_eV": {"r²SCAN+rVV10": 3.4, "HSE06-D3(BJ)": 4.42}, "dipole_e_Å": -1.04, "other_bonds_since_the_reactants": "La59–O86, La62–O86, La63–O86, O72–La79, La74–Cl95, La77–Cl95, La79–O93, La81–O86 and 2 more formed, and La59–O72, La62–O72, La63–O72, O72–La77, La74–O86, La79–O90 and La81–O90 parted"}]}, "structures": {"about": "Positions in Å of the reacting groups and the atoms that hold them, with the vacuum along +z. The slab is periodic in its plane, so two bonded atoms may be printed a cell apart. The minima and saddles are r²SCAN+rVV10's.", "the path's start": "La59 1.96 5.64 12.74; La62 5.89 5.70 12.69; La63 3.95 9.08 12.71; O69 -0.20 6.99 14.15; O70 2.00 10.11 14.22; O72 4.18 7.02 14.23; La74 -0.10 4.50 15.56; La77 4.03 4.55 15.74; La78 1.84 7.90 15.55; La79 3.96 11.49 15.73; La81 5.99 7.86 15.72; O86 1.93 5.58 15.39; O87 0.02 9.06 16.34; O90 3.78 9.13 16.57; Mo91 4.18 9.21 18.36; O92 5.77 8.57 18.40; O93 4.34 10.92 18.35; Cl94 3.00 9.00 20.31; Cl95 3.15 6.72 18.00", "saddle 1": "La59 1.91 5.66 12.68; La62 5.95 5.65 12.69; La63 3.93 9.15 12.73; O69 -0.23 6.96 14.16; O70 2.01 10.27 14.26; O72 4.00 7.66 14.59; La74 -0.02 4.61 15.75; La77 3.91 4.40 15.75; La78 1.85 7.89 15.60; La79 3.96 11.53 15.74; La81 6.07 7.86 15.62; O86 2.05 5.59 15.02; O87 -0.02 9.11 16.27; O90 3.06 9.44 17.23; Mo91 4.29 9.25 18.49; O92 5.21 7.84 18.08; O93 5.30 10.59 18.17; Cl94 3.49 9.24 20.60; Cl95 1.90 5.89 17.89", "saddle 2": "La59 1.98 5.66 12.69; La62 5.88 5.66 12.68; La63 3.93 9.08 12.75; O69 0.15 6.70 14.29; O70 1.84 10.20 14.14; O72 3.95 9.09 15.85; La74 -0.12 4.49 15.57; La77 4.05 4.45 15.60; La78 1.89 8.06 15.67; La79 3.94 11.41 15.71; La81 5.95 7.88 15.76; O86 3.79 6.58 14.24; O87 -0.09 9.09 16.17; O90 2.33 8.62 18.07; Mo91 3.91 9.16 18.58; O92 5.20 8.08 18.14; O93 4.20 10.81 18.11; Cl94 3.86 9.17 20.84; Cl95 1.95 5.56 17.32", "the path's end": "La59 1.98 5.67 12.68; La62 5.89 5.66 12.68; La63 3.93 9.08 12.72; O69 0.13 6.69 14.28; O70 1.94 10.15 14.16; O72 3.95 9.11 16.14; La74 -0.12 4.50 15.56; La77 4.04 4.45 15.59; La78 1.89 8.05 15.70; La79 3.93 11.41 15.70; La81 5.95 7.90 15.79; O86 3.76 6.69 14.26; O87 -0.10 9.09 16.11; O90 2.30 8.54 18.05; Mo91 3.91 9.17 18.36; O92 5.31 8.12 18.12; O93 4.13 10.89 18.06; Cl94 3.87 9.19 20.65; Cl95 1.94 5.51 17.31"}, "notes_on_the_results": {"doubts": ["At the path's start Mo91–Cl95 parted already. No saddle was located for that, and one may lie higher."]}, "run_times": ["search for the step's paths with the learned potential PET-MAD and D3(BJ) (95 atoms): 3,590 s on 16 vCPUs (Intel Xeon).", "first guesses at the step's saddles with the learned potential PET-MAD and D3(BJ) (95 atoms): 295 s on 16 vCPUs (Intel Xeon).", "searches for saddles and their ends with a learned potential, and not DFT, 3 runs (95 atoms): 21 to 301 s each on one shared H100.", "turning groups about their bonds, with no energies: 1 s on 4 vCPUs (AMD EPYC).", "relaxations with a learned potential, and not DFT, 2 runs (95 atoms): 32 to 50 s each on one shared H100.", "checks of the proposed structures with the learned potential PET-MAD and D3(BJ), 2 runs (95 atoms): 14 to 268 s each on 8 vCPUs (AMD EPYC).", "r²SCAN+rVV10 relaxation in our DFT code, with the learned potential PET-MAD choosing the steps, 7 runs (90 to 95 atoms): 32 to 341 s each on 16 vCPUs (AMD EPYC, Intel Xeon, Intel Xeon 6975P-C).", "r²SCAN+rVV10 single point in our DFT code, with a search for lower electronic states, 12 runs (90 to 95 atoms): 53 to 192 s each on 16 vCPUs (AMD EPYC, AMD EPYC 9755, Intel Xeon).", "r²SCAN+rVV10 relaxation of a molecule in our DFT code, with the learned potential PET-MAD choosing the steps (5 atoms): 17 s on 8 vCPUs (AMD EPYC).", "r²SCAN+rVV10 single point of a molecule in our DFT code, with a search for lower electronic states (5 atoms): 25 s on 8 vCPUs (AMD EPYC).", "r²SCAN+rVV10 search for saddles and their ends in our DFT code, with the learned potential PET-MAD choosing the steps (95 atoms): 2,143 s on 16 vCPUs (AMD EPYC).", "search for the lowest product with the learned potential PET-MAD and D3(BJ) (95 atoms): 568 s on 16 vCPUs (AMD EPYC).", "rev-vdW-DF2 single point of a molecule in our DFT code, with a search for lower electronic states (5 atoms): 18 s on 8 vCPUs (AMD EPYC).", "RPBE single point of a molecule in our DFT code, with a search for lower electronic states (5 atoms): 9 s on 8 vCPUs (AMD EPYC).", "HSE06-D3(BJ) single point of a molecule in our DFT code, with a search for lower electronic states (5 atoms): 19 s on 8 vCPUs (AMD EPYC).", "ωB97M-V single point of a molecule in our DFT code, with a search for lower electronic states (5 atoms): 39 s on 8 vCPUs (AMD EPYC).", "rev-vdW-DF2 single point in our DFT code, with a search for lower electronic states (90 atoms): 35 s on 16 vCPUs (AMD EPYC).", "RPBE single point in our DFT code, with a search for lower electronic states (90 atoms): 32 s on 16 vCPUs (AMD EPYC).", "HSE06-D3(BJ) single point in our DFT code, with a search for lower electronic states (90 atoms): 16 s on one H200.", "ωB97M-V single point in our DFT code, with a search for lower electronic states (90 atoms): 31 s on one H200.", "rev-vdW-DF2 single points on 5 structures in our DFT code, with a search for lower electronic states (95 atoms): 356 s on 16 vCPUs (AMD EPYC).", "RPBE single points on 5 structures in our DFT code, with a search for lower electronic states (95 atoms): 208 s on 16 vCPUs (AMD EPYC).", "HSE06-D3(BJ) single points on 5 structures in our DFT code, with a search for lower electronic states (95 atoms): 2,739 s on 16 vCPUs (AMD EPYC 9755).", "ωB97M-V single points on 5 structures in our DFT code, with a search for lower electronic states (95 atoms): 4,829 s on 16 vCPUs (AMD EPYC).", "r²SCAN+rVV10 force constants by finite differences in our DFT code, 6 runs (90 to 95 atoms): 754 to 1,162 s each on 16 vCPUs (AMD EPYC, Intel Xeon, Intel Xeon 6975P-C).", "r²SCAN+rVV10 force constants by finite differences in our DFT code (5 atoms): 70 s on 8 vCPUs (AMD EPYC)."]}